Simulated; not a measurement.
{"material": "amorphous Si₄₆N₃₁C₂₃ at 2.801 g/cm³", "family": "covalent amorphous films", "design": {"base": "Si", "second": "C", "second_percent": 23, "third": "N", "third_percent": 31, "fourth": null, "fourth_percent": 0, "packing": 99}, "nominal_atomic_percent": {"C": 23.0, "N": 31.0, "Si": 46.0}, "method": "One cell of this glass, which learned potentials quenched from the melt and DFT then relaxed. One cell's values scatter about the glass's. Springs hindered gas molecules from forming while it was hot, and where there is Si they also hinder any O from bonding to C or H. The density is an input. So fast a quench leaves far more dangling bonds than a real film has, and the composition may really crystallise or unmix. VASP then calculated the cells in r²SCAN+rVV10 at one k-point, without spin. A cell counts as relaxed if no force is over 0.15 eV/Å. A learned potential proposes how the ions follow a strain or a field, and directions in which it slides are pinned. That can leave one cell's modulus a fifth too high. The moduli are Voigt's averages, an upper bound. Neighbours are counted within 0.4 Å of the sum of their covalent radii but not across four-membered rings, and their means are over the atoms other than hydrogen. The mean bond length averages each kind of bond's median, and leaves out bonds to hydrogen. The formation energy is from the elements' crystals and molecules, whose runs had their own cutoff and k-meshes, with no correction. The electrons' responses are plain r²SCAN's. The spectrum is of independent electrons on a finer mesh, with the empty bands raised by HSE06's shift. The index is at 633 nm, from ε∞ in a finite field, with that spectrum's dispersion. A defect's absorption can pull a cell's index below √ε∞.", "check_against_measurements": {"summary": "Against measurements on deposited films, at their measured densities, this method's mean error, and its root-mean-square error in a change, were: Young's modulus 15% high and 31% (9 cases, and 4 with no value); index 31% high and 76% (10 cases, and 7 with no value); dielectric constant κ 4% low and 23% (13 cases, and 1 with no value). Over amorphous materials of all sorts, they were 1% high and 2% for 50 bond lengths, and 1% high and 13% for 53 coordination numbers. The index did no better than predicting no change. No formation energy or thermal conductivity was compared.", "properties": {"Young's modulus": {"bar": "missed, with an error in a change of 31%, against a bar of 22% and 143% for predicting no change", "least_change_taken_as_resolved": "37%"}, "dielectric constant κ": {"bar": "missed, with an error in a change of 23%, against a bar of 15% and 40% for predicting no change", "least_change_taken_as_resolved": "27%"}, "mean bond length": {"bar": "missed, with an error in a change of 2.7% among films, against a bar of 2% and 22% for predicting no change", "least_change_taken_as_resolved": "4%"}, "mean coordination number": {"bar": "missed, with an error in a change of 13% (15% among films), against a bar of 10% and 69% for predicting no change", "least_change_taken_as_resolved": "17%"}}, "failed": {"refractive index": "an error in a change of 76%, against a bar of 3.5% and 18% for predicting no change"}}, "atoms_in_the_cell": {"C": 23, "N": 32, "Si": 47}, "density_g_per_cm3": 2.801, "youngs_modulus_gpa": 268.475, "mean_coordination": 3.627, "mean_bond_length_angstrom": 1.846, "formation_energy_ev_per_atom": -0.478, "pressure_gpa": -11.276, "static_dielectric_constant": 10.637, "refractive_index": 2.406, "bulk_modulus_gpa": 132.212, "shear_modulus_gpa": 115.566, "electronic_dielectric_constant": 5.886, "hse06_gap_between_levels_at_gamma_ev": 1.135, "failures": [], "structure_from_the_learned_potential": {"cubic_cell_side_angstrom": 10.662, "positions_angstrom": {"C": [[9.106, 10.183, 7.886], [8.532, 0.25, 4.681], [5.296, 2.536, 1.915], [0.807, 3.217, 10.637], [0.849, 0.088, 3.568], [2.69, 2.029, 5.554], [4.972, 3.717, 6.697], [3.575, 8.593, 9.099], [2.487, 0.811, 0.718], [2.287, 5.044, 5.27], [10.586, 1.754, 6.059], [1.616, 0.632, 8.431], [4.155, 10.272, 6.651], [8.832, 2.749, 8.57], [9.054, 7.395, 6.709], [1.287, 3.767, 8.027], [3.774, 10.544, 3.38], [1.576, 6.811, 7.134], [6.773, 5.529, 2.981], [6.072, 7.934, 0.744], [7.011, 5.88, 4.705], [9.342, 6.896, 1.093], [10.298, 7.466, 3.647]], "N": [[2.214, 6.132, 10.096], [5.19, 6.119, 9.028], [3.934, 4.117, 3.613], [9.303, 9.879, 1.941], [4.565, 5.48, 1.126], [5.642, 1.262, 4.693], [9.636, 1.7, 1.892], [9.76, 4.567, 2.141], [4.98, 7.627, 3.608], [1.761, 5.638, 2.207], [7.475, 5.067, 7.528], [10.0, 4.676, 6.336], [7.427, 5.282, 10.569], [4.791, 2.476, 0.744], [4.974, 10.284, 0.42], [0.276, 9.336, 5.938], [5.935, 3.327, 9.051], [6.371, 8.629, 8.008], [3.212, 8.048, 1.501], [0.531, 8.479, 8.765], [7.782, 3.041, 5.687], [10.489, 0.359, 10.276], [1.141, 3.061, 3.222], [6.623, 10.417, 2.526], [6.445, 9.068, 5.384], [4.28, 1.165, 8.943], [9.69, 5.447, 9.018], [7.732, 0.285, 10.456], [6.71, 0.912, 7.314], [2.443, 8.106, 4.443], [7.745, 8.107, 3.344], [4.49, 7.129, 6.392]], "Si": [[2.929, 6.317, 1.066], [2.296, 4.348, 9.547], [0.025, 3.114, 1.808], [4.286, 8.719, 0.257], [1.137, 1.805, 4.517], [6.277, 7.311, 2.523], [2.205, 4.495, 3.473], [9.209, 8.233, 2.313], [9.064, 5.695, 7.372], [0.161, 8.014, 7.078], [0.875, 8.88, 4.386], [9.777, 10.657, 6.138], [0.124, 10.16, 8.823], [1.245, 1.364, 10.228], [9.331, 3.057, 6.541], [7.169, 1.462, 5.483], [1.075, 5.017, 6.672], [5.801, 6.193, 10.662], [8.267, 5.339, 1.657], [1.496, 2.021, 7.164], [7.288, 9.687, 3.998], [4.637, 4.482, 8.559], [10.405, 3.752, 9.171], [8.8, 6.634, 9.978], [4.916, 7.591, 8.104], [3.948, 0.621, 5.213], [8.64, 7.07, 4.779], [5.697, 7.438, 5.17], [3.596, 8.577, 3.211], [3.623, 3.693, 5.371], [5.194, 4.426, 2.465], [2.293, 0.335, 2.377], [9.728, 0.444, 3.123], [0.036, 6.105, 2.263], [7.469, 4.057, 8.986], [5.376, 0.878, 3.0], [6.736, 4.438, 6.074], [2.814, 6.868, 5.723], [5.375, 2.09, 7.942], [3.334, 10.468, 8.234], [9.229, 0.434, 0.704], [2.009, 7.466, 8.911], [8.125, 0.89, 8.684], [5.879, 9.873, 6.844], [6.592, 9.927, 0.788], [4.143, 1.072, 0.014], [8.141, 8.381, 8.1]]}}, "structure_relaxed_by_dft": {"cubic_cell_side_angstrom": 10.662, "positions_angstrom": {"C": [[9.115, 10.175, 7.915], [8.523, 0.211, 4.723], [5.382, 2.542, 1.923], [0.423, 3.102, 0.107], [0.836, 0.073, 3.583], [2.686, 2.029, 5.558], [5.051, 3.71, 6.543], [3.582, 8.63, 9.089], [2.498, 0.931, 0.752], [2.293, 5.025, 5.262], [10.59, 1.723, 6.086], [1.593, 0.649, 8.486], [4.157, 10.317, 6.676], [8.836, 2.735, 8.501], [9.067, 7.396, 6.702], [1.327, 3.738, 8.076], [3.758, 10.538, 3.385], [1.592, 6.802, 7.141], [6.772, 5.549, 2.997], [6.071, 7.963, 0.746], [7.042, 5.87, 4.651], [9.344, 6.879, 1.105], [10.285, 7.463, 3.665]], "N": [[2.291, 6.15, 10.062], [5.292, 6.18, 8.985], [3.896, 4.1, 3.552], [9.283, 9.853, 1.97], [4.61, 5.519, 1.132], [5.656, 1.222, 4.692], [9.502, 1.66, 1.998], [9.694, 4.575, 2.239], [4.967, 7.632, 3.615], [1.742, 5.629, 2.196], [7.503, 5.051, 7.46], [10.044, 4.661, 6.352], [7.444, 5.304, 10.571], [5.003, 2.499, 0.698], [4.935, 10.326, 0.421], [0.291, 9.331, 5.961], [5.918, 3.379, 8.92], [6.389, 8.67, 7.996], [3.203, 8.042, 1.505], [0.536, 8.476, 8.77], [7.839, 3.017, 5.629], [10.496, 0.288, 10.356], [1.067, 3.039, 3.244], [6.607, 10.402, 2.524], [6.428, 9.066, 5.384], [4.303, 1.18, 8.936], [9.691, 5.451, 9.009], [7.727, 0.274, 10.451], [6.722, 0.906, 7.294], [2.436, 8.095, 4.453], [7.735, 8.106, 3.359], [4.486, 7.146, 6.4]], "Si": [[2.926, 6.289, 1.037], [2.615, 4.296, 9.477], [10.528, 3.08, 1.84], [4.254, 8.75, 0.258], [1.117, 1.802, 4.543], [6.243, 7.315, 2.515], [2.161, 4.459, 3.452], [9.199, 8.218, 2.326], [9.089, 5.682, 7.355], [0.185, 8.005, 7.092], [0.868, 8.876, 4.398], [9.786, 10.637, 6.172], [0.133, 10.156, 8.88], [1.173, 1.445, 10.307], [9.353, 3.042, 6.549], [7.186, 1.452, 5.466], [1.124, 4.986, 6.721], [5.82, 6.209, 10.631], [8.243, 5.346, 1.682], [1.498, 2.026, 7.203], [7.264, 9.689, 3.995], [4.658, 4.599, 8.322], [10.412, 3.739, 9.247], [8.807, 6.599, 9.993], [4.928, 7.64, 8.109], [3.945, 0.628, 5.214], [8.648, 7.073, 4.773], [5.687, 7.45, 5.175], [3.579, 8.575, 3.215], [3.641, 3.683, 5.313], [5.197, 4.422, 2.447], [2.277, 0.371, 2.382], [9.679, 0.407, 3.183], [0.018, 6.078, 2.277], [7.471, 4.023, 8.893], [5.356, 0.867, 2.991], [6.778, 4.404, 5.994], [2.81, 6.837, 5.723], [5.357, 2.095, 7.884], [3.328, 10.495, 8.266], [9.205, 0.425, 0.748], [2.028, 7.463, 8.912], [8.135, 0.894, 8.694], [5.883, 9.904, 6.842], [6.558, 9.945, 0.781], [4.153, 1.17, 0.013], [8.154, 8.399, 8.078]]}}, "run_times": ["melt and quenches on learned NEPs in LAMMPS, and an anneal on PET-MAD-S 1.6, 6 runs (98 to 102 atoms): 4,656 to 4,943 s each on 4 vCPUs (AMD EPYC).", "r²SCAN+rVV10 relaxation in VASP, 6 runs (98 to 102 atoms): 278 to 1,289 s each on 16 vCPUs (AMD EPYC, Intel Xeon).", "r²SCAN response to a field in VASP, 4 runs (98 to 102 atoms): 565 to 1,385 s each on 16 vCPUs (AMD EPYC, Intel Xeon).", "r²SCAN+rVV10 force constants in VASP, 4 runs (98 to 102 atoms): 331 to 681 s each on 16 vCPUs (Intel Xeon).", "r²SCAN+rVV10 elastic constants in VASP, 6 runs (98 to 102 atoms): 484 to 839 s each on 16 vCPUs (AMD EPYC, Intel Xeon).", "HSE06 levels in VASP, 4 runs (98 to 102 atoms): 96 to 146 s each on 16 vCPUs (AMD EPYC, Intel Xeon).", "r²SCAN optical spectrum in VASP, 4 runs (98 to 102 atoms): 426 to 528 s each on 16 vCPUs (AMD EPYC)."]}